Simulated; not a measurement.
{"material": "amorphous Si₆₀N₂₁H₁₉ at 2.172 g/cm³", "family": "covalent amorphous films", "design": {"base": "Si", "second": "H", "second_percent": 19, "third": "N", "third_percent": 21, "fourth": null, "fourth_percent": 0, "packing": 89}, "nominal_atomic_percent": {"H": 19.0, "N": 21.0, "Si": 60.0}, "method": "One cell of this glass, which learned potentials quenched from the melt and DFT then relaxed. One cell's values scatter about the glass's. Springs hindered gas molecules from forming while it was hot, and where there is Si they also hinder any O from bonding to C or H. The density is an input. So fast a quench leaves far more dangling bonds than a real film has, and the composition may really crystallise or unmix. VASP then calculated the cells in r²SCAN+rVV10 at one k-point, without spin. A cell counts as relaxed if no force is over 0.15 eV/Å. A learned potential proposes how the ions follow a strain or a field, and directions in which it slides are pinned. That can leave one cell's modulus a fifth too high. The moduli are Voigt's averages, an upper bound. Neighbours are counted within 0.4 Å of the sum of their covalent radii but not across four-membered rings, and their means are over the atoms other than hydrogen. The mean bond length averages each kind of bond's median, and leaves out bonds to hydrogen. The formation energy is from the elements' crystals and molecules, whose runs had their own cutoff and k-meshes, with no correction. The electrons' responses are plain r²SCAN's. The spectrum is of independent electrons on a finer mesh, with the empty bands raised by HSE06's shift. The index is at 633 nm, from ε∞ in a finite field, with that spectrum's dispersion. A defect's absorption can pull a cell's index below √ε∞.", "check_against_measurements": {"summary": "Against measurements on deposited films, at their measured densities, this method's mean error, and its root-mean-square error in a change, were: Young's modulus 15% high and 31% (9 cases, and 4 with no value); index 31% high and 76% (10 cases, and 7 with no value); dielectric constant κ 4% low and 23% (13 cases, and 1 with no value). Over amorphous materials of all sorts, they were 1% high and 2% for 50 bond lengths, and 1% high and 13% for 53 coordination numbers. The index did no better than predicting no change. No formation energy or thermal conductivity was compared.", "properties": {"Young's modulus": {"bar": "missed, with an error in a change of 31%, against a bar of 22% and 143% for predicting no change", "least_change_taken_as_resolved": "37%"}, "dielectric constant κ": {"bar": "missed, with an error in a change of 23%, against a bar of 15% and 40% for predicting no change", "least_change_taken_as_resolved": "27%"}, "mean bond length": {"bar": "missed, with an error in a change of 2.7% among films, against a bar of 2% and 22% for predicting no change", "least_change_taken_as_resolved": "4%"}, "mean coordination number": {"bar": "missed, with an error in a change of 13% (15% among films), against a bar of 10% and 69% for predicting no change", "least_change_taken_as_resolved": "17%"}}, "failed": {"refractive index": "an error in a change of 76%, against a bar of 3.5% and 18% for predicting no change"}}, "atoms_in_the_cell": {"H": 21, "N": 25, "Si": 69}, "density_g_per_cm3": 2.172, "youngs_modulus_gpa": 98.529, "mean_coordination": 3.628, "mean_bond_length_angstrom": 2.102, "formation_energy_ev_per_atom": -0.243, "pressure_gpa": -2.13, "bulk_modulus_gpa": 59.697, "shear_modulus_gpa": 40.218, "failures": [], "structure_from_the_learned_potential": {"cubic_cell_side_angstrom": 12.086, "positions_angstrom": {"H": [[4.334, 7.181, 3.365], [3.35, 3.478, 0.533], [7.222, 8.786, 0.963], [7.744, 9.328, 4.228], [9.152, 7.864, 3.566], [8.734, 8.314, 6.763], [1.54, 4.942, 9.037], [11.534, 9.626, 4.773], [3.389, 6.673, 8.906], [9.421, 10.46, 5.041], [7.627, 0.362, 2.199], [5.763, 3.189, 7.324], [4.083, 4.849, 3.45], [0.741, 2.864, 7.058], [7.129, 11.385, 6.717], [8.536, 2.887, 7.085], [1.283, 4.886, 6.432], [7.358, 2.433, 8.861], [10.435, 3.886, 5.458], [11.969, 4.413, 3.09], [8.043, 2.194, 3.643]], "N": [[1.178, 5.895, 6.498], [4.379, 5.173, 10.858], [5.847, 10.377, 8.806], [7.095, 4.964, 10.336], [11.16, 7.199, 9.606], [5.082, 8.274, 7.178], [3.161, 7.559, 11.327], [8.255, 3.863, 6.964], [11.878, 8.09, 7.133], [8.666, 5.646, 4.871], [11.224, 6.704, 4.729], [2.518, 8.4, 6.325], [0.385, 9.221, 4.744], [6.32, 7.204, 4.965], [8.515, 6.829, 8.995], [5.76, 7.416, 9.725], [6.084, 4.474, 5.12], [9.974, 4.612, 9.996], [11.995, 7.943, 2.279], [3.451, 3.121, 5.208], [3.946, 5.97, 5.842], [10.437, 5.673, 7.271], [6.275, 5.769, 7.544], [9.855, 5.794, 2.285], [1.887, 6.948, 4.037]], "Si": [[2.917, 0.349, 11.37], [5.818, 4.458, 11.33], [10.052, 6.01, 8.948], [4.238, 1.271, 8.276], [6.252, 3.509, 1.317], [4.175, 6.782, 10.148], [7.745, 0.731, 3.646], [8.366, 8.407, 8.21], [6.525, 1.275, 9.264], [9.414, 8.71, 0.34], [0.33, 7.683, 3.907], [4.78, 10.304, 4.502], [8.644, 4.632, 11.145], [1.978, 2.594, 4.362], [6.067, 8.697, 8.534], [4.672, 1.536, 2.122], [10.662, 2.891, 0.679], [2.545, 6.706, 0.683], [6.412, 8.696, 4.038], [9.456, 4.747, 6.138], [0.961, 9.137, 6.39], [8.775, 6.286, 0.971], [11.5, 11.842, 11.444], [9.157, 10.946, 11.289], [10.277, 1.176, 6.266], [0.37, 1.956, 5.921], [2.001, 0.241, 5.868], [11.229, 7.819, 11.256], [2.204, 1.815, 9.666], [1.417, 4.002, 10.187], [2.79, 9.26, 11.458], [4.394, 9.997, 0.958], [5.437, 0.518, 4.248], [11.303, 9.425, 1.633], [4.01, 1.563, 5.899], [2.44, 6.77, 5.705], [12.014, 1.06, 1.278], [8.286, 2.641, 0.298], [6.609, 4.246, 6.779], [3.14, 9.955, 2.91], [6.661, 5.914, 1.956], [4.354, 4.571, 4.873], [5.113, 0.097, 0.293], [11.253, 4.845, 1.85], [7.192, 11.388, 8.223], [11.406, 11.49, 2.864], [0.458, 9.729, 11.721], [11.013, 11.91, 7.975], [6.013, 8.287, 1.716], [6.906, 6.211, 9.13], [7.014, 5.748, 4.326], [1.074, 10.955, 7.818], [2.571, 10.739, 9.724], [9.3, 10.49, 8.96], [7.311, 0.598, 11.438], [9.738, 6.541, 3.856], [11.661, 6.53, 6.429], [11.212, 3.412, 10.508], [5.404, 6.8, 6.395], [3.938, 9.407, 6.533], [3.008, 7.602, 2.858], [11.663, 8.632, 8.736], [2.957, 4.657, 11.809], [11.885, 1.232, 9.63], [1.573, 11.551, 3.634], [0.237, 6.753, 0.963], [9.719, 11.831, 4.517], [4.281, 10.997, 8.251], [2.192, 1.423, 2.304]]}}, "structure_relaxed_by_dft": {"cubic_cell_side_angstrom": 12.086, "positions_angstrom": {"H": [[4.349, 7.196, 3.332], [3.349, 3.495, 0.524], [7.128, 8.769, 0.854], [7.76, 9.337, 4.124], [9.177, 7.895, 3.596], [8.79, 8.335, 6.768], [1.532, 4.977, 9.053], [11.487, 9.566, 4.79], [3.376, 6.722, 8.889], [9.482, 10.421, 5.151], [7.647, 0.075, 2.22], [5.726, 3.214, 7.343], [4.082, 4.867, 3.433], [0.768, 2.828, 7.167], [7.157, 11.506, 6.708], [8.509, 2.894, 7.153], [1.34, 4.884, 6.476], [7.309, 2.504, 8.914], [10.444, 3.878, 5.433], [11.936, 4.422, 3.105], [8.108, 2.054, 3.471]], "N": [[1.203, 5.892, 6.493], [4.36, 5.187, 10.833], [5.872, 10.411, 8.78], [7.089, 4.991, 10.33], [11.188, 7.195, 9.609], [5.112, 8.308, 7.159], [3.161, 7.571, 11.335], [8.239, 3.858, 6.944], [11.903, 8.057, 7.123], [8.668, 5.643, 4.862], [11.236, 6.675, 4.726], [2.541, 8.427, 6.309], [0.36, 9.205, 4.746], [6.333, 7.217, 4.932], [8.541, 6.854, 8.999], [5.762, 7.443, 9.717], [6.086, 4.48, 5.113], [9.968, 4.614, 10.006], [11.999, 7.917, 2.286], [3.469, 3.125, 5.219], [3.973, 5.99, 5.832], [10.442, 5.652, 7.272], [6.3, 5.799, 7.527], [9.831, 5.812, 2.273], [1.902, 6.947, 4.044]], "Si": [[2.854, 0.37, 11.418], [5.792, 4.44, 11.278], [10.068, 6.007, 8.948], [4.234, 1.279, 8.255], [6.206, 3.495, 1.306], [4.165, 6.808, 10.135], [7.778, 0.601, 3.621], [8.405, 8.434, 8.208], [6.508, 1.313, 9.298], [9.4, 8.693, 0.358], [0.337, 7.665, 3.907], [4.787, 10.299, 4.473], [8.639, 4.683, 11.165], [1.974, 2.563, 4.432], [6.084, 8.724, 8.528], [4.651, 1.5, 2.118], [10.632, 2.881, 0.708], [2.54, 6.708, 0.684], [6.423, 8.702, 3.988], [9.457, 4.726, 6.125], [0.965, 9.137, 6.38], [8.755, 6.335, 0.962], [11.533, 11.843, 11.475], [9.171, 10.939, 11.315], [10.256, 1.207, 6.28], [0.353, 1.994, 5.987], [1.99, 0.244, 5.881], [11.213, 7.838, 11.26], [2.21, 1.789, 9.667], [1.415, 3.985, 10.164], [2.755, 9.278, 11.434], [4.339, 10.02, 0.932], [5.458, 0.505, 4.237], [11.294, 9.403, 1.648], [4.048, 1.56, 5.893], [2.465, 6.781, 5.708], [11.98, 1.049, 1.346], [8.261, 2.671, 0.317], [6.596, 4.254, 6.778], [3.13, 9.945, 2.898], [6.627, 5.915, 1.929], [4.357, 4.578, 4.863], [5.076, 0.115, 0.253], [11.226, 4.845, 1.854], [7.201, 11.449, 8.214], [11.402, 11.452, 2.913], [0.452, 9.719, 11.748], [10.984, 11.904, 7.986], [5.966, 8.275, 1.669], [6.92, 6.245, 9.117], [7.017, 5.743, 4.312], [1.032, 10.912, 7.868], [2.599, 10.778, 9.713], [9.274, 10.536, 8.973], [7.309, 0.606, 11.475], [9.745, 6.552, 3.855], [11.675, 6.496, 6.423], [11.21, 3.403, 10.507], [5.425, 6.829, 6.382], [3.963, 9.442, 6.504], [3.007, 7.597, 2.851], [11.778, 8.592, 8.735], [2.935, 4.665, 11.791], [11.866, 1.218, 9.637], [1.578, 11.524, 3.641], [0.235, 6.742, 0.958], [9.75, 11.781, 4.577], [4.287, 11.009, 8.233], [2.169, 1.402, 2.332]]}}, "run_times": ["melt and quenches on learned NEPs in LAMMPS, and an anneal on PET-MAD-S 1.6, 6 runs (115 atoms): 4,124 to 5,783 s each on 4 vCPUs (AMD EPYC).", "r²SCAN+rVV10 relaxation in VASP, 6 runs (115 atoms): 536 to 1,164 s each on 16 vCPUs (AMD EPYC, Intel Xeon).", "r²SCAN response to a field in VASP, 4 runs (115 atoms): 1,492 to 3,026 s each on 16 vCPUs (AMD EPYC, Intel Xeon).", "r²SCAN+rVV10 force constants in VASP, 4 runs (115 atoms): 980 to 1,071 s each on 16 vCPUs (AMD EPYC).", "r²SCAN+rVV10 elastic constants in VASP, 6 runs (115 atoms): 889 to 2,043 s each on 16 vCPUs (AMD EPYC, Intel Xeon).", "HSE06 levels in VASP, 4 runs (115 atoms): 104 to 153 s each on 16 vCPUs (AMD EPYC, Intel Xeon).", "r²SCAN optical spectrum in VASP, 4 runs (115 atoms): 429 to 644 s each on 16 vCPUs (AMD EPYC, Intel Xeon).", "r²SCAN response to a field in VASP (again, by damped steps, as the Born charges had missed their sum rule) (115 atoms): 5,014 s on 16 vCPUs (AMD EPYC)."]}